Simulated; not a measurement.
{"formula": "BaAl4O7", "space_group": "C2/c", "property": "Seebeck coefficient against doping and temperature", "of": {"carriers": "electrons"}, "method": {"name": "Boltzmann equation at a constant relaxation time, on r²SCAN's bands with spin–orbit coupling", "program": "The DFT code and BoltzTraP2 26.3.1", "known_error": "In our only tests with gaps over 1 eV in r²SCAN, on three oxides and TiCoSb, whose gaps reach 2.2 eV, it fell short of all 14 measured coefficients, typically by a third."}, "notes": ["BoltzTraP2 interpolated the bands from 196 k-points that symmetry leaves distinct, and misses further points near the edges by about 1 meV.", "Each mass is that of one parabolic band with as many electrons and the same conductivity or Seebeck coefficient.", "The values without an axis are for grains of all orientations side by side. In so low a symmetry the axes are the conductivity's principal ones, which are found anew at each doping and temperature.", "While one sign of carrier conducts, the coefficient depends on how the relaxation time changes with energy, and not on its length. The second set of values has scattering in proportion to the density of states, which in doped crystals missed measurements by more, nearly always falling short, and sometimes had the wrong sign.", "The highest power factor is sought among the dopings of 10¹⁷ to 10²¹ per cm³ that give the coefficient the carriers' own sign, and leave the Fermi level within 0.5 eV of the gap.", "Doping only moves the Fermi level in the static crystal's bands, which is crude at 10²¹ per cm³. Phonon drag and polarons are left out, and whether the crystal can be so doped or so heated isn't calculated.", "The remaining notes are on the crystal's structure and ground state.", "The gap in r²SCAN is typically 20 to 30% too narrow, by our tests."], "caution": "Some of these results are doubtful; see the notes after them.", "structure": {"cell": {"a": 13.201, "b": 9.247, "c": 5.614, "beta": 104.46}, "sites": [["Ba", "4e", 0, 0.1977, 0.25], ["Al", "8f", 0.1239, 0.4351, 0.7849], ["Al", "8f", 0.1736, 0.085, 0.7943], ["O", "4e", 0, 0.4934, 0.25], ["O", "8f", 0.1246, 0.0287, 0.0413], ["O", "8f", 0.1336, 0.2582, 0.6976], ["O", "8f", 0.1878, 0.4488, 0.1092]], "relaxed_in": "r²SCAN", "starting_structure": "a guess, made by putting other elements into another crystal's structure, and relaxing or resizing it with learned potentials"}, "values": {"net_doping_per_cm3": [1e+18, 1e+19, 1e+20, 1e+21], "seebeck_coefficient_microvolt_per_K": {"300 K": [-386, -197, -60, null], "600 K": [-476, -281, -112, null], "900 K": [-530, -333, -152, null]}, "seebeck_coefficient_with_scattering_by_density_of_states_microvolt_per_K": {"300 K": [-337, -155, -38, null], "600 K": [-428, -235, -77, null], "900 K": [-480, -284, -110, null]}, "seebeck_coefficient_by_axis_microvolt_per_K": {"best conducting": {"300 K": [-386, -197, -61, null], "600 K": [-477, -282, -113, null], "900 K": [-531, -334, -153, null]}, "second": {"300 K": [-386, -197, -60, null], "600 K": [-476, -281, -111, null], "900 K": [-529, -332, -151, null]}, "third": {"300 K": [-386, -197, -60, null], "600 K": [-476, -281, -112, null], "900 K": [-530, -333, -152, null]}}, "conductivity_over_relaxation_time_1e18_per_ohm_m_s": {"300 K": [0.064, 0.64, 6.1, null], "600 K": [0.062, 0.62, 6.0, null], "900 K": [0.061, 0.61, 5.9, null]}, "conductivity_over_relaxation_time_by_axis_1e18_per_ohm_m_s": {"best conducting": {"300 K": [0.068, 0.67, 6.5, null], "600 K": [0.066, 0.66, 6.4, null], "900 K": [0.065, 0.64, 6.3, null]}, "second": {"300 K": [0.063, 0.62, 5.9, null], "600 K": [0.061, 0.6, 5.8, null], "900 K": [0.059, 0.59, 5.7, null]}, "third": {"300 K": [0.062, 0.61, 5.9, null], "600 K": [0.06, 0.6, 5.8, null], "900 K": [0.059, 0.58, 5.7, null]}}, "fermi_level_above_the_conduction_band_bottom_eV": {"300 K": [-0.05, 0.02, 0.17, null], "600 K": [-0.16, -0.03, 0.16, null], "900 K": [-0.28, -0.1, 0.14, null]}, "conductivity_mass_in_electron_masses": {"300 K": [0.44, 0.44, 0.46, null], "600 K": [0.45, 0.45, 0.47, null], "900 K": [0.46, 0.47, 0.48, null]}, "seebeck_mass_in_electron_masses": {"300 K": [0.43, 0.43, 0.44, null], "600 K": [0.44, 0.44, 0.44, null], "900 K": [0.44, 0.44, 0.45, null]}, "highest_power_factor_over_relaxation_time_1e10_W_per_m_K2_s": {"300 K": 2.7, "600 K": 7.6, "900 K": 14}, "doping_at_that_power_factor_per_cm3": {"300 K": 3e+19, "600 K": 7e+19, "900 K": 1e+20}, "seebeck_coefficient_at_that_power_factor_microvolt_per_K": {"300 K": -129, "600 K": -131, "900 K": -136}, "gap_of_these_bands_eV": 4.35}, "ground_state": {"method": "r²SCAN", "program": "dft", "energy_above_hull_meV_per_atom": 17, "magnetic_order": "none"}, "notes_on_the_results": {"notes": ["The bands have a gap of 4.35 eV, against a gap of 4.35 eV without spin–orbit coupling.", "Within 0.3 eV of their bottom, the conduction bands have minima at Γ (one valley).", "A null Seebeck coefficient at one doping is where the Fermi level would lie over 0.5 eV beyond the gap, which wasn't calculated."]}, "run_times": {"this_property": ["r²SCAN+SOC single point with band energies, 3 runs (24 atoms, 32 k-points): from 25 s (bands at 42 k-points) to 64 s (bands at 145 k-points) on 16 vCPUs (AMD EPYC), summing to 1.9 min.", "BoltzTraP2, band interpolation and Boltzmann transport (24 atoms, 8 bands, 196 irreducible k-points): 4 s on 4 vCPUs (AMD EPYC).", "BoltzTraP2, band interpolation and search for valleys (24 atoms, 8 bands, 196 irreducible k-points): 2 s on 4 vCPUs (AMD EPYC).", "Together these used 31 vCPU-minutes."]}}